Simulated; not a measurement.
{"step": "RhH(PF3)4* → RhH(PF3)3* + PF3*", "covered_by": "CO*, 9 in the cell, or 5.7 a nm²", "face": "Rh(111)", "about": "Part of a network of reactions for the thermal atomic layer deposition of Rh on itself. The slab was cut from the crystal at rev-vdW-DF2's lattice (a = 3.811 Å), and is 6.6 Å thick, with its lowest 50% of atoms held. In rev-vdW-DF2's tests of this slab with Cl, CO and an adatom, a finer k-mesh than the energies' moved an energy of adsorption by up to 0.01 eV (0.6%), a wider cell (where the site was the same) by 0.04 eV (2.1%), and more held layers by 0.06 eV (3.0%), where the percentages are of those energies' mean size. The clean slab has no moment in rev-vdW-DF2, but r²SCAN+rVV10 has a magnetic state that is 3 meV an atom lower, which isn't used.", "method": "Plane-wave PAW DFT in our DFT code. rev-vdW-DF2 made the structures and vibrations, from starts that learned potentials proposed, and r²SCAN+rVV10, optB88-vdW and RPBE are single points on those structures. optB88-vdW is close kin to rev-vdW-DF2, so their agreement shows little. RPBE has no dispersion, so it binds large fragments too weakly, to the slab and to each other. A star marks what is adsorbed. Energies are electronic, with no zero-point energy unless they say so. PET-MAD ran with D3 dispersion. The slab is Rh100, with its lowest 50 atoms held, in a cell of 1.57 nm² by 25 Å, with a dipole correction. Its k-mesh is 2×2 shifted for structures and 3×3 for energies, which are extrapolated from a Gaussian smearing of 0.2 eV. Each energy had a search for lower electronic states. rev-vdW-DF2's also tested for a magnet, and the other methods have spin only where it found one. In a bond or a structure the slab's atoms are marked (s) and the layer's (l), and z is from the slab's highest atom under the layer alone. Atoms count as bonded within 1.22 times the sum of their covalent radii plus 0.1 Å, and hollows of different stacking aren't told apart. Wavenumbers are with the slab held still, so by the reduced mass the stretch of a bond to one of its atoms is too low, by up to about half where that atom is much the lighter. The layer is held still too, so the stretch of a heavy atom's bond to one of its light atoms can be several times too low. The layer's copies are spectators, and whatever the equation names is added to them. Every structure has that same count, which stay whole on the slab but are arranged anew, and its energy is taken against the layer alone, as its own search arranged it, which needn't be the lowest way. What is added can squeeze the spectators into the rest of a small cell, which can cost more than on a wide face at this coverage. Only a metal atom that is added, bare or in a complex, may bond to spectators, and not if one of its ligands is their like. Any other bond to one counts as another species, and so as another step. Whether such a layer would form, or last at a process's temperature, isn't tested here. Each reactant and product is at its lowest found, in a cell of its own with the whole layer. But RhH(PF3)4* was sought by landing the free molecule, so a lower form may lie behind a barrier. A path may pass through such a form, and the values still count from the given one.", "the_layer_alone_in_rev-vdW-DF2": {"copies_by_their_bonds": {"C to 3 Rh": 9}}, "search": "The learned potential PET-MAD began 18 scans and 40 guesses with the bonds half made, tried tops in 112 further arrangements of the spectators, and refined the lowest. Another search began from a low pose of RhH(PF3)4* that DFT had relaxed. DFT tried only the lowest few paths, and a lower one may exist. Moves between sites, of the spectators too, are taken to be faster than the step.", "known_errors": ["Against 15 barriers of small molecules on Ru, Rh, Ir and NiAl, derived from measurements (three are those of functionals that match molecular beams, one of them RPBE), the mean absolute error was 0.41 eV (46% of the mean size) in rev-vdW-DF2, 0.50 (55%) in r²SCAN+rVV10, 0.35 (39%) in optB88-vdW and 0.16 (18%) in RPBE. On average rev-vdW-DF2 put the 7 from the gas 0.56 eV (77%) too low, the 5 splittings on the surface 0.29 eV (31%) too low and the 3 recombinations 0.28 eV (22%) too high. In rev-vdW-DF2, 29 differences between them of over 0.2 eV (0.87 on average) were 58% off, and 86% had the right sign. So rev-vdW-DF2 missed our pass mark (0.2 eV and 25%, with differences under 50% off and 85% right in sign). RPBE met it. Trends between faces are barely tested. No measured case had a halogen, a precursor or a large ligand, or was on Mo or a silicide.", "In all 26 whole reactions that were checked against tabulated enthalpies (of metal halides, carbonyls and RuO₄), all four methods put the way from the gaseous precursor to the film too far uphill, by a mean 1.6 to 1.9 eV a molecule (47% to 57% of the mean size). Their spread doesn't show this error, and how it's shared among the steps is unknown.", "That check is of clean faces. Among spectators only two values were checked, water's binding among O on Ru and CO's barrier to burning among O on Rh (with 0.44 of a layer, against the measured 0.5), and the mean absolute error was 0.18 eV (20% of the mean size) in rev-vdW-DF2, 0.33 (37%) in r²SCAN+rVV10, 0.18 (21%) in optB88-vdW and 0.27 (30%) in RPBE. These are too few for a pass.", "A lower arrangement may exist. A fragment that is no step's reactant has seldom had such a start.", "Of 161 random states and tops on covered faces, a search twice as long from another seed found one lower by over 0.1 eV for 29 (18%), by 1.12 eV at most, and only a higher one for 25. It found one for 1 of the 2 that had none.", "In 14 random cases with no spin in the narrower cells, VASP's r²SCAN+rVV10 gave the saddles' heights over their two ends within 0.008 eV of this program's on average (1.0% of their mean size), and 0.04 eV at worst."], "outcome": "The top is a saddle that was converged on DFT's forces, with a negative curvature along its mode. DFT relaxations from its two sides gave the structures before and after it. Those could stop at 0.05 eV/Å, so either may be a shelf and no true minimum.", "top_above_the_reactants_eV": {"covered": {"rev-vdW-DF2": 0.06, "r²SCAN+rVV10": 0.09, "optB88-vdW": 0.06, "RPBE": 0.06, "range": "0.03 eV, of values near zero (0.03 eV without RPBE)"}}, "top_above_the_free_molecule_eV": {"covered": {"rev-vdW-DF2": -1.04, "r²SCAN+rVV10": -2.17, "optB88-vdW": -1.3, "RPBE": 2.28, "range": "4.45 eV, 262% of their mean size (1.13 eV without RPBE)", "signs": "differ, but only by RPBE's"}, "clean": {"rev-vdW-DF2": -1.23, "r²SCAN+rVV10": -2.22, "optB88-vdW": -1.31, "RPBE": 1.43}}, "rise_of_the_top_from_the_clean_face_eV": {"rev-vdW-DF2": 0.19, "r²SCAN+rVV10": 0.05, "optB88-vdW": 0.02, "RPBE": 0.84, "range": "0.82 eV, 298% of their mean size (0.17 eV without RPBE)", "signs": "too near zero to tell"}, "rates": {"about": "By transition-state theory, at kT/h over the highest in free energy of the top and the two sides, with no tunnelling, diffusion or count of equivalent paths. Where two fragments meet, a constant is per site, and is to be multiplied by both coverages. The adsorbate's atoms vibrate harmonically on a rigid slab, with imaginary modes and those under 50 cm⁻¹ raised to that, which understates the entropy of what is loosely bound. They leave out the layer's own vibrations and the entropy of its arrangements. The products apart have no energy here, so no rise to them is counted.", "°C": [200, 300, 400], "forward": {"rev-vdW-DF2_zero_point_change_to_the_top_eV": -0.01, "rev-vdW-DF2_prefactor_over_the_top_at_300_°C_per_s": "4.4e+12", "log10_rate_constant_per_s": {"rev-vdW-DF2": [12.1, 12.2, 12.3], "r²SCAN+rVV10": [11.8, 12.0, 12.1], "optB88-vdW": [12.1, 12.2, 12.3], "RPBE": [12.1, 12.2, 12.3], "range": [0.3, 0.2, 0.2], "range_without_RPBE": [0.3, 0.2, 0.2]}}, "from_the_gas": {"about": "Of an ideal gas that is trapped at every collision, and then either leaves or takes this step, on 15 sites a nm². It assumes a free way to where the path begins, which may be a ready hole in the layer, so the real chance may be orders of magnitude lower.", "collisions_per_site_and_s_at_10_Pa": [3800.0, 3400.0, 3200.0], "log10_chance_per_collision_if_the_way_in_is_free": {"rev-vdW-DF2": [0.0, 0.0, -0.3], "r²SCAN+rVV10": [0.0, 0.0, 0.0], "optB88-vdW": [0.0, 0.0, 0.0], "RPBE": [-32.4, -28.0, -24.9], "range": [32.4, 28.0, 24.9], "range_without_RPBE": [0.0, 0.0, 0.3]}}}, "in_rev-vdW-DF2": {"apart": {"RhH(PF3)4*": "Rh to 3 Rh; P to 1 Rh (×3); F to 1 Rh (×3); H to 3 Rh"}, "along_the_path": {"before": {"eV_against_the_top_on_the_structures_mesh": -0.04, "parting_Rh1–P11_Å": 2.43, "bonded": "Rh to 3 Rh; P to 1 Rh (×3); F to 1 Rh (×2); H to 3 Rh"}, "top": {"eV_against_the_top_on_the_structures_mesh": 0.0, "parting_Rh1–P11_Å": 2.88, "bonded": "Rh to 3 Rh; P to 1 Rh (×2); F to 1 Rh (×2); P to 3 Rh; H to 3 Rh"}, "after": {"eV_against_the_top_on_the_structures_mesh": -0.81, "parting_Rh1–P11_Å": 3.95, "bonded": "Rh to 3 Rh; P to 1 Rh (×3); F to 1 Rh; H to 3 Rh"}}, "at_the_top": {"bonds_to_the_slab_Å": {"Rh1–Rh(s)": [2.85, 2.88, 2.93], "P7–Rh(s)": [2.4], "F9–Rh(s)": [2.26], "P11–Rh(s)": [2.23, 2.88, 2.95], "P15–Rh(s)": [2.31], "F17–Rh(s)": [2.38], "H18–Rh(s)": [1.77, 1.78, 1.79]}, "own_bonds_Å": {"Rh1–P3": 2.23, "F2–P3": 1.57, "P3–F4": 1.57, "P3–F5": 1.56, "Rh1–P7": 2.28, "F6–P7": 1.58, "P7–F8": 1.6, "P7–F9": 1.69, "Rh1–P11": 2.88, "F10–P11": 1.6, "P11–F12": 1.58, "P11–F13": 1.58, "Rh1–P15": 2.36, "F14–P15": 1.6, "P15–F16": 1.57, "P15–F17": 1.68, "Rh1–H18": 1.8}, "bader_charge_e": -0.19, "bader_charges_e": {"Rh1": -0.02, "F2": -0.78, "P3": 2.5, "F4": -0.78, "F5": -0.78, "F6": -0.78, "P7": 2.24, "F8": -0.77, "F9": -0.75, "F10": -0.79, "P11": 2.36, "F12": -0.79, "F13": -0.79, "F14": -0.78, "P15": 2.26, "F16": -0.78, "F17": -0.77}, "work_function_eV": {"the_layer_alone": 6.86, "with_it": 6.59}, "wavenumbers_cm-1": "43i 39 41 43 51 59 60 73 75 90 92 95 109 132 137 141 167 169 183 186 189 197 202 214 234 248 263 307 319 325 357 360 369 378 387 483 489 498 511 534 551 748 750 756 781 813 825 832 850 870 872 1123 1171 1270", "to_the_nearest_spectators_Å": ["F13–O(l) 2.79", "F8–O(l) 2.82", "F14–O(l) 2.87"], "structure_Å": "Rh1 0.00 0.00 2.46; F2 -1.48 0.11 5.40; P3 -0.09 0.09 4.68; F4 0.57 1.32 5.40; F5 0.58 -1.07 5.51; F6 2.00 2.24 3.04; P7 2.13 0.81 2.39; F8 2.64 -0.05 3.63; F9 3.78 1.03 2.05; F10 -3.76 2.36 2.36; P11 -2.46 1.46 2.13; F12 -2.96 0.30 3.06; F13 -1.59 2.32 3.14; F14 -1.39 -2.26 3.48; P15 -0.25 -2.34 2.35; F16 1.02 -2.83 3.14; F17 -0.76 -3.93 2.11; H18 -0.11 0.02 0.66; Rh(s) 1.38 0.81 0.11; Rh(s) -0.14 -1.69 0.13; Rh(s) -1.59 0.87 0.17; Rh(s) 3.95 0.79 -0.19; Rh(s) -4.16 0.78 -0.19; Rh(s) -2.83 3.13 -0.19; Rh(s) -1.44 -3.92 -0.18; O(l) -0.03 4.58 2.60; O(l) 3.91 -2.34 2.59; O(l) -4.12 -2.30 2.59"}}, "notes": ["RhH(PF3)4* is bound differently on the clean face (Rh to 3 Rh; P to 1 Rh (×3); H to 3 Rh), so the two faces' values are of unlike states.", "The clean face's top is no saddle.", "The two faces' tops are bound in unlike ways, so their difference includes a change of path.", "In RPBE the reactant lies above the free molecule at this structure, so barriers and rates from that state mean little there."], "doubts": ["The barrier to getting through the layer from the gas has no estimate here, and may be what limits this step."], "run_times": ["a search for a fragment's layers with the learned potential PET-MAD (162 atoms): 3,281 s on 16 vCPUs (AMD EPYC).", "anneals by molecular dynamics, and relaxations with a learned potential, and not DFT (118 atoms): 119 s on one shared H100.", "relaxations with a learned potential, and not DFT (118 atoms): 2 s on one shared H100.", "rev-vdW-DF2 relaxation of a slab in our DFT code, 4 runs (118 atoms): 148 to 1,410 s each on 16 vCPUs (AMD EPYC, Intel Xeon).", "rev-vdW-DF2 single point on a slab in our DFT code, with a search for lower electronic states, 3 runs (118 to 136 atoms): 72 to 1,614 s each on 16 vCPUs (AMD EPYC, Intel Xeon).", "a search for a fragment's poses with the learned potential PET-MAD (118 atoms): 1,886 s on 16 vCPUs (AMD EPYC).", "a search for a step's saddles with the learned potential PET-MAD, 3 runs (118 to 136 atoms): 1,878 to 3,604 s each on 16 vCPUs (AMD EPYC, Intel Xeon).", "a search for a fragment's poses among spectators with the learned potential PET-MAD (136 atoms): 939 s on 16 vCPUs (Intel Xeon).", "rev-vdW-DF2 search for a saddle and its ends in our DFT code, with the learned potential PET-MAD choosing the steps, 2 runs (136 atoms): 2,175 to 12,497 s each on 16 vCPUs (AMD EPYC, Intel Xeon).", "r²SCAN+rVV10 single point on a slab in our DFT code, with a search for lower electronic states, 2 runs (118 to 136 atoms): 504 to 1,067 s each on 16 vCPUs (AMD EPYC, Intel Xeon).", "optB88-vdW single point on a slab in our DFT code, with a search for lower electronic states, 2 runs (118 to 136 atoms): 162 to 193 s each on 16 vCPUs (AMD EPYC, Intel Xeon).", "RPBE single point on a slab in our DFT code, with a search for lower electronic states, 2 runs (118 to 136 atoms): 99 to 167 s each on 16 vCPUs (AMD EPYC, Intel Xeon).", "rev-vdW-DF2 force constants of an adsorbate by finite differences in our DFT code, 3 runs (136 atoms): 1,247 to 3,238 s each on 16 vCPUs (AMD EPYC, Intel Xeon)."]}